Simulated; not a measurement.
{"pair": "C–O", "atomic_numbers": [6, 8], "series": ["Short-range repulsion between C and another atom", "Short-range repulsion between O and another atom"], "about": "The energy of two neutral atoms as they're pushed together, over that of the separate atoms in the same method. It sets how an ion scatters and slows in plasma etching, sputtering and implantation. Each value is that of the lowest electronic state found with the nuclei at rest. A real collision can be too fast to stay in that state, and can eject electrons, and in a solid the neighbours change the last few eV.", "method": "All-electron calculations in PySCF, spin-unrestricted, with scalar relativity (spin-free X2C), Gaussian nuclei, density fitting and no spin–orbit coupling. The basis is Dyall's uncontracted all-electron triple-zeta one, to which we added even-tempered diffuse functions, and d and f functions in its gaps. It has no counterpoise correction. Of the functionals, r²SCAN is the main one, and only ωB97M-V has a term for dispersion.", "search": "At each distance r²SCAN searched the spins and the numbers of filled σ, π, δ and φ orbitals, in the like double-zeta basis, with real orbitals and the symmetry C2v. It moved one electron at a time, tried the neighbouring distances' configurations and orbitals, and tried opposite spins on the two atoms. The other methods ranked up to twelve of its configurations within 2 eV of its lowest, in that basis. Its own lowest few and each of theirs were then run in the triple-zeta basis, where each method gives its lowest. They all start from r²SCAN's orbitals, so they can miss a state that it puts higher or lacks, as where Hartree–Fock would part the two spins further, or slide into another of the same symmetry. No solution's stability was tested, so one may be a saddle point, and too high. For each free atom, up to eight within 2 eV were run in every method. A d-block atom was also run from every high-spin filling of its s and d orbitals, and of their hybrids. Under about 100 eV, Hartree–Fock then made a like search of its own for the pair, and gives the lower of its two results. MP2 and CCSD(T) weren't run on that search's states.", "correlated_methods": "CCSD(T) is unrestricted MP2 in the triple-zeta basis, plus the difference between CCSD(T) and MP2 in the double-zeta one, without its highest empty orbitals. For the pair it's the lowest over the configurations that are lowest in r²SCAN, ωB97M-V or MP2. A run with an amplitude over 0.6 has broken down, and isn't counted, for the pair or for an atom. CCSD(T) also needs the same Hartree–Fock determinant in both bases. So under 100 eV it isn't given where a jump in the difference between their MP2 correlation energies suggests otherwise, as at about 0.2% of points. MP2 and CCSD(T) correlate all 14 electrons.", "formulas": "ZBL, Kr–C and Molière aren't calculations of this pair. They're the general screened Coulomb formulas that simulators of sputtering and implantation use, with the last two on Firsov's screening length, as in SDTrimSP's manual (Mutzke et al., report IPP 2019-02).", "numerical_checks": "A sample of 89 pairs was searched again, about twice as widely. Atoms with open d shells are the hardest to search, and there is one such atom in 39 of those pairs, and two in 14. Of the sample's 1845 distances, the second search was over 0.05 eV lower at 5 (at worst by 0.08 eV, for Mg–La at 2.2 Å, or 4% of its energy of 2.11 eV), and the first at 4 (at worst by 0.12 eV, for Br–Zr at 2 Å, or 7.1% of its energy of -1.67 eV). At 24 test geometries of 12 pairs, a much finer grid, exact integrals on the same density, and dropping fewer nearly dependent functions each moved r²SCAN's repulsion by at most 0.004 eV, and at most 0.7%.", "lab_check": "This sort of pair hasn't been checked against measurements, which we have only for pairs of noble gases. Pairs of noble gases missed our check against 26 curves of 14 pairs, which were fitted to the scattering of fast beams between 1954 and 1974, and mostly come from one review (Leonas, Sov. Phys. Usp. 15, 266 (1973)). At the middles of those curves, from 0.4 to 78 eV, r²SCAN's closest approach is off by a mean 5.4% (the mark was 5%, the signed mean is +3.7% and the worst 13%), CCSD(T)'s by 5.4% and the ZBL formula's by 9.7%. In its changes between pairs, of a mean 0.61 Å, r²SCAN is off by 21% (the mark was a third), with the right sign in 219 of the 222 over 0.1 Å.", "free_atoms_in_r²SCAN": {"C": {"spin": 2, "highest_filled_level_eV": -6.57}, "O": {"spin": 2, "highest_filled_level_eV": -7.9}}, "energies_eV": [{"distance_Å": 0.05, "r²SCAN": 9976.2, "LDA": 9976.1, "PBE0": 9977.2, "ωB97M-V": 9977.3, "Hartree–Fock": 9980.0, "MP2": 9977.2, "CCSD(T)": 9977.6, "ZBL": 9764.0, "Kr–C": 10234.5, "Molière": 9746.0}, {"distance_Å": 0.07, "r²SCAN": 6393.5, "LDA": 6391.1, "PBE0": 6394.6, "ωB97M-V": 6395.1, "Hartree–Fock": 6398.7, "MP2": 6395.1, "CCSD(T)": 6395.5, "ZBL": 6192.2, "Kr–C": 6557.1, "Molière": 6235.7}, {"distance_Å": 0.1, "r²SCAN": 3843.1, "LDA": 3839.2, "PBE0": 3844.1, "ωB97M-V": 3845.0, "Hartree–Fock": 3848.9, "MP2": 3845.1, "CCSD(T)": 3845.6, "ZBL": 3680.0, "Kr–C": 3941.3, "Molière": 3755.4}, {"distance_Å": 0.125, "r²SCAN": 2712.6, "LDA": 2708.3, "PBE0": 2713.3, "ωB97M-V": 2714.2, "Hartree–Fock": 2717.8, "MP2": 2714.2, "CCSD(T)": 2714.6, "ZBL": 2594.7, "Kr–C": 2801.5, "Molière": 2674.9}, {"distance_Å": 0.15, "r²SCAN": 1993.5, "LDA": 1989.2, "PBE0": 1994.0, "ωB97M-V": 1994.7, "Hartree–Fock": 1997.9, "MP2": 1994.5, "CCSD(T)": 1994.9, "ZBL": 1918.9, "Kr–C": 2088.7, "Molière": 1997.5}, {"distance_Å": 0.2, "r²SCAN": 1168.4, "LDA": 1164.3, "PBE0": 1168.5, "ωB97M-V": 1169.0, "Hartree–Fock": 1171.1, "MP2": 1168.4, "CCSD(T)": 1168.8, "ZBL": 1150.8, "Kr–C": 1275.6, "Molière": 1222.8}, {"distance_Å": 0.25, "r²SCAN": 744.3, "LDA": 740.3, "PBE0": 744.2, "ωB97M-V": 744.7, "Hartree–Fock": 746.2, "MP2": 744.0, "CCSD(T)": 744.4, "ZBL": 747.1, "Kr–C": 846.0, "Molière": 813.9}, {"distance_Å": 0.3, "r²SCAN": 507.6, "LDA": 503.8, "PBE0": 507.4, "ωB97M-V": 508.0, "Hartree–Fock": 509.2, "MP2": 507.4, "CCSD(T)": 507.6, "ZBL": 510.9, "Kr–C": 592.3, "Molière": 573.8}, {"distance_Å": 0.35, "r²SCAN": 366.1, "LDA": 362.4, "PBE0": 365.9, "ωB97M-V": 366.3, "Hartree–Fock": 367.9, "MP2": 366.0, "CCSD(T)": 366.3, "ZBL": 362.8, "Kr–C": 430.8, "Molière": 422.1}, {"distance_Å": 0.4, "r²SCAN": 268.7, "LDA": 265.1, "PBE0": 268.7, "ωB97M-V": 269.2, "Hartree–Fock": 271.8, "MP2": 269.5, "CCSD(T)": 269.8, "ZBL": 265.3, "Kr–C": 322.3, "Molière": 320.8}, {"distance_Å": 0.45, "r²SCAN": 194.1, "LDA": 190.7, "PBE0": 194.0, "ωB97M-V": 194.2, "Hartree–Fock": 198.0, "MP2": 194.2, "CCSD(T)": 194.9, "ZBL": 198.5, "Kr–C": 246.4, "Molière": 250.1}, {"distance_Å": 0.5, "r²SCAN": 136.9, "LDA": 133.9, "PBE0": 136.7, "ωB97M-V": 136.9, "Hartree–Fock": 140.2, "MP2": 136.8, "CCSD(T)": 137.5, "ZBL": 151.5, "Kr–C": 191.8, "Molière": 199.0}, {"distance_Å": 0.6, "r²SCAN": 63.05, "LDA": 60.62, "PBE0": 62.92, "ωB97M-V": 62.96, "Hartree–Fock": 65.92, "MP2": 62.88, "CCSD(T)": 63.53, "ZBL": 92.46, "Kr–C": 121.0, "Molière": 131.8}, {"distance_Å": 0.7, "r²SCAN": 24.06, "LDA": 21.92, "PBE0": 23.96, "ωB97M-V": 23.9, "Hartree–Fock": 26.77, "MP2": 23.8, "CCSD(T)": 24.43, "ZBL": 59.27, "Kr–C": 79.74, "Molière": 91.18}, {"distance_Å": 0.8, "r²SCAN": 4.114, "LDA": 2.134, "PBE0": 4.037, "ωB97M-V": 3.908, "Hartree–Fock": 6.873, "MP2": 3.808, "CCSD(T)": 4.407, "ZBL": 39.43, "Kr–C": 54.3, "Molière": 64.95}, {"distance_Å": 0.9, "r²SCAN": -5.574, "LDA": -7.48, "PBE0": -5.637, "ωB97M-V": -5.805, "Hartree–Fock": -2.66, "MP2": -5.934, "CCSD(T)": -5.346, "ZBL": 27.01, "Kr–C": 37.98, "Molière": 47.24}, {"distance_Å": 1.0, "r²SCAN": -9.766, "LDA": -11.64, "PBE0": -9.805, "ωB97M-V": -10.0, "Hartree–Fock": -6.616, "MP2": -10.19, "CCSD(T)": -9.598, "ZBL": 18.94, "Kr–C": 27.16, "Molière": 34.89}], "closest_approach": {"about": "The turning point of a head-on collision with that energy in the centre-of-mass frame, by interpolating each method's energies.", "values": [{"energy_eV": 1, "distance_Å": {"r²SCAN": 0.825, "LDA": 0.809, "PBE0": 0.824, "ωB97M-V": 0.823, "Hartree–Fock": 0.851, "MP2": 0.822, "CCSD(T)": 0.827, "ZBL": 2.045, "Kr–C": 2.267, "Molière": 2.381}, "formulas'_errors_in_%_of_r²SCAN's_distance": {"ZBL": 147.9, "Kr–C": 174.8, "Molière": 188.6}, "of_the_methods_but_Hartree–Fock": {"spread_in_%_of_r²SCAN's_distance": 2.2, "against_ZBL": "all stop the atoms closer together"}}, {"energy_eV": 3, "distance_Å": {"r²SCAN": 0.808, "LDA": 0.794, "PBE0": 0.808, "ωB97M-V": 0.807, "Hartree–Fock": 0.832, "MP2": 0.806, "CCSD(T)": 0.811, "ZBL": 1.609, "Kr–C": 1.798, "Molière": 1.924}, "formulas'_errors_in_%_of_r²SCAN's_distance": {"ZBL": 99.0, "Kr–C": 122.4, "Molière": 138.0}, "of_the_methods_but_Hartree–Fock": {"spread_in_%_of_r²SCAN's_distance": 2.1, "against_ZBL": "all stop the atoms closer together"}}, {"energy_eV": 10, "distance_Å": {"r²SCAN": 0.762, "LDA": 0.751, "PBE0": 0.762, "ωB97M-V": 0.761, "Hartree–Fock": 0.779, "MP2": 0.761, "CCSD(T)": 0.764, "ZBL": 1.194, "Kr–C": 1.334, "Molière": 1.45}, "formulas'_errors_in_%_of_r²SCAN's_distance": {"ZBL": 56.6, "Kr–C": 74.9, "Molière": 90.2}, "of_the_methods_but_Hartree–Fock": {"spread_in_%_of_r²SCAN's_distance": 1.7, "against_ZBL": "all stop the atoms closer together"}}, {"energy_eV": 30, "distance_Å": {"r²SCAN": 0.68, "LDA": 0.673, "PBE0": 0.679, "ωB97M-V": 0.679, "Hartree–Fock": 0.689, "MP2": 0.679, "CCSD(T)": 0.681, "ZBL": 0.872, "Kr–C": 0.97, "Molière": 1.051}, "formulas'_errors_in_%_of_r²SCAN's_distance": {"ZBL": 28.2, "Kr–C": 42.7, "Molière": 54.7}, "of_the_methods_but_Hartree–Fock": {"spread_in_%_of_r²SCAN's_distance": 1.2, "against_ZBL": "all stop the atoms closer together"}}, {"energy_eV": 100, "distance_Å": {"r²SCAN": 0.542, "LDA": 0.539, "PBE0": 0.542, "ωB97M-V": 0.542, "Hartree–Fock": 0.546, "MP2": 0.542, "CCSD(T)": 0.543, "ZBL": 0.583, "Kr–C": 0.645, "Molière": 0.674}, "formulas'_errors_in_%_of_r²SCAN's_distance": {"ZBL": 7.6, "Kr–C": 18.9, "Molière": 24.4}, "of_the_methods_but_Hartree–Fock": {"spread_in_%_of_r²SCAN's_distance": 0.8, "against_ZBL": "all stop the atoms closer together"}}, {"energy_eV": 300, "distance_Å": {"r²SCAN": 0.3823, "LDA": 0.3803, "PBE0": 0.3822, "ωB97M-V": 0.3825, "Hartree–Fock": 0.3837, "MP2": 0.3826, "CCSD(T)": 0.3827, "ZBL": 0.3799, "Kr–C": 0.413, "Molière": 0.413}, "formulas'_errors_in_%_of_r²SCAN's_distance": {"ZBL": -0.6, "Kr–C": 8.0, "Molière": 8.0}, "of_the_methods_but_Hartree–Fock": {"spread_in_%_of_r²SCAN's_distance": 0.6, "against_ZBL": "all stop the atoms farther apart"}}, {"energy_eV": 1000, "distance_Å": {"r²SCAN": 0.2164, "LDA": 0.2159, "PBE0": 0.2164, "ωB97M-V": 0.2164, "Hartree–Fock": 0.2166, "MP2": 0.2164, "CCSD(T)": 0.2164, "ZBL": 0.2155, "Kr–C": 0.2287, "Molière": 0.2237}, "formulas'_errors_in_%_of_r²SCAN's_distance": {"ZBL": -0.4, "Kr–C": 5.7, "Molière": 3.4}, "of_the_methods_but_Hartree–Fock": {"spread_in_%_of_r²SCAN's_distance": 0.2, "against_ZBL": "all stop the atoms farther apart"}}, {"energy_eV": 3000, "distance_Å": {"r²SCAN": 0.1174, "LDA": 0.1173, "PBE0": 0.1174, "ωB97M-V": 0.1175, "Hartree–Fock": 0.1175, "MP2": 0.1175, "CCSD(T)": 0.1175, "ZBL": 0.1141, "Kr–C": 0.1196, "Molière": 0.1161}, "formulas'_errors_in_%_of_r²SCAN's_distance": {"ZBL": -2.8, "Kr–C": 1.9, "Molière": -1.1}, "of_the_methods_but_Hartree–Fock": {"spread_in_%_of_r²SCAN's_distance": 0.1, "against_ZBL": "all stop the atoms farther apart"}}]}, "momentum_transfer_cross_section": {"about": "The classical scattering integral of 1 − cos θ over the impact area, at that energy in the centre-of-mass frame, by our own quadrature. A calculated curve counts only where it's positive, so the pair's attraction is left out. The nuclear stopping is the energy that the moving atom loses to one at rest, integrated over the impact area, and so is that area times half its loss in a head-on collision. It's for the elements' mean masses, and leaves out electronic stopping.", "values": [{"energy_eV": 100, "area_Å²": {"r²SCAN": 1.1, "LDA": 1.09, "PBE0": 1.1, "ωB97M-V": 1.1, "Hartree–Fock": 1.12, "MP2": 1.1, "CCSD(T)": 1.11, "ZBL": 1.41, "Kr–C": 1.73, "Molière": 1.97}, "formulas'_errors_in_%_of_r²SCAN's_area": {"ZBL": 27.8, "Kr–C": 57.3, "Molière": 78.9}, "nuclear_stopping": {"C on O": {"energy_in_the_laboratory_eV": 175, "eV_Å²": {"r²SCAN": 94.5, "ZBL": 121.0}}, "O on C": {"energy_in_the_laboratory_eV": 233, "eV_Å²": {"r²SCAN": 126.0, "ZBL": 161.0}}}}, {"energy_eV": 300, "area_Å²": {"r²SCAN": 0.623, "LDA": 0.617, "PBE0": 0.623, "ωB97M-V": 0.623, "Hartree–Fock": 0.63, "MP2": 0.624, "CCSD(T)": 0.625, "ZBL": 0.634, "Kr–C": 0.764, "Molière": 0.8}, "formulas'_errors_in_%_of_r²SCAN's_area": {"ZBL": 1.8, "Kr–C": 22.6, "Molière": 28.5}, "nuclear_stopping": {"C on O": {"energy_in_the_laboratory_eV": 525, "eV_Å²": {"r²SCAN": 160.0, "ZBL": 163.0}}, "O on C": {"energy_in_the_laboratory_eV": 700, "eV_Å²": {"r²SCAN": 214.0, "ZBL": 217.0}}}}, {"energy_eV": 1000, "area_Å²": {"r²SCAN": 0.23, "LDA": 0.228, "PBE0": 0.23, "ωB97M-V": 0.23, "Hartree–Fock": 0.231, "MP2": 0.23, "CCSD(T)": 0.23, "ZBL": 0.226, "Kr–C": 0.261, "Molière": 0.255}, "formulas'_errors_in_%_of_r²SCAN's_area": {"ZBL": -1.7, "Kr–C": 13.4, "Molière": 10.9}, "nuclear_stopping": {"C on O": {"energy_in_the_laboratory_eV": 1751, "eV_Å²": {"r²SCAN": 197.0, "ZBL": 194.0}}, "O on C": {"energy_in_the_laboratory_eV": 2332, "eV_Å²": {"r²SCAN": 263.0, "ZBL": 258.0}}}}, {"energy_eV": 3000, "area_Å²": {"r²SCAN": 0.0758, "LDA": 0.0755, "PBE0": 0.0758, "ωB97M-V": 0.0758, "Hartree–Fock": 0.0759, "MP2": 0.0758, "CCSD(T)": 0.0758, "ZBL": 0.0727, "Kr–C": 0.0812, "Molière": 0.0775}, "formulas'_errors_in_%_of_r²SCAN's_area": {"ZBL": -4.0, "Kr–C": 7.2, "Molière": 2.2}, "nuclear_stopping": {"C on O": {"energy_in_the_laboratory_eV": 5252, "eV_Å²": {"r²SCAN": 195.0, "ZBL": 187.0}}, "O on C": {"energy_in_the_laboratory_eV": 6996, "eV_Å²": {"r²SCAN": 260.0, "ZBL": 249.0}}}}]}, "electronic_states": {"about": "In r²SCAN. The screening is the energy as a share of the bare nuclei's repulsion. The spin is the excess of electrons with one spin over those with the other, or 2S. Where S² is well over S(S + 1), the determinant mixes several spin states, and its spin needn't be the true ground state's. Other methods' spins are given where their lowest configuration's differs. A dipole is positive if the second atom's end is. The next configuration's energy is over the lowest's, and is given only where one that was run lies within 1 eV. It has to differ in its numbers of σ, π, δ or φ electrons, or of doubly filled orbitals.", "values": [{"distance_Å": 0.05, "screening": 0.722, "electrons": "9 σ, 5 π", "spin": 2, "S²": 2.02, "highest_filled_level_eV": -5.04, "dipole_D": 0.09, "spin_in_other_methods": {"LDA": 0, "ωB97M-V": 0, "CCSD(T)": 0}, "next_configuration_eV": 0.33, "starts_tried": 12}, {"distance_Å": 0.07, "screening": 0.648, "electrons": "10 σ, 4 π", "spin": 0, "S²": 0.0, "highest_filled_level_eV": -5.69, "dipole_D": -0.38, "next_configuration_eV": 0.8, "starts_tried": 8}, {"distance_Å": 0.1, "screening": 0.556, "electrons": "10 σ, 4 π", "spin": 0, "S²": 0.0, "highest_filled_level_eV": -6.02, "dipole_D": -0.74, "starts_tried": 7}, {"distance_Å": 0.125, "screening": 0.491, "electrons": "10 σ, 4 π", "spin": 0, "S²": 0.0, "highest_filled_level_eV": -5.36, "dipole_D": -1.03, "next_configuration_eV": 0.89, "starts_tried": 7}, {"distance_Å": 0.15, "screening": 0.433, "electrons": "10 σ, 4 π", "spin": 0, "S²": 0.0, "highest_filled_level_eV": -4.9, "dipole_D": -1.29, "next_configuration_eV": 0.56, "starts_tried": 7}, {"distance_Å": 0.2, "screening": 0.338, "electrons": "10 σ, 4 π", "spin": 0, "S²": 0.0, "highest_filled_level_eV": -4.37, "dipole_D": -1.69, "spin_in_other_methods": {"Hartree–Fock": 2}, "next_configuration_eV": 0.13, "starts_tried": 9}, {"distance_Å": 0.25, "screening": 0.269, "electrons": "9 σ, 5 π", "spin": 2, "S²": 2.0, "highest_filled_level_eV": -3.55, "dipole_D": -0.99, "spin_in_other_methods": {"LDA": 0, "PBE0": 0, "ωB97M-V": 0, "MP2": 0, "CCSD(T)": 0}, "next_configuration_eV": 0.1, "starts_tried": 12}, {"distance_Å": 0.3, "screening": 0.22, "electrons": "9 σ, 5 π", "spin": 2, "S²": 2.0, "highest_filled_level_eV": -3.47, "dipole_D": -1.26, "spin_in_other_methods": {"LDA": 0, "ωB97M-V": 0, "MP2": 0, "CCSD(T)": 0}, "next_configuration_eV": 0.23, "starts_tried": 13}, {"distance_Å": 0.35, "screening": 0.185, "electrons": "10 σ, 4 π", "spin": 0, "S²": 0.22, "highest_filled_level_eV": -3.36, "dipole_D": -2.39, "spin_in_other_methods": {"Hartree–Fock": 2}, "next_configuration_eV": 0.02, "starts_tried": 11}, {"distance_Å": 0.4, "screening": 0.156, "electrons": "10 σ, 4 π", "spin": 0, "S²": 0.39, "highest_filled_level_eV": -2.41, "dipole_D": -2.08, "next_configuration_eV": 0.7, "starts_tried": 9}, {"distance_Å": 0.45, "screening": 0.126, "electrons": "10 σ, 4 π", "spin": 0, "S²": 0.0, "highest_filled_level_eV": -3.79, "dipole_D": 0.65, "starts_tried": 6}, {"distance_Å": 0.5, "screening": 0.099, "electrons": "10 σ, 4 π", "spin": 0, "S²": 0.0, "highest_filled_level_eV": -7.09, "dipole_D": 1.36, "starts_tried": 5}, {"distance_Å": 0.6, "screening": 0.0547, "electrons": "10 σ, 4 π", "spin": 0, "S²": 0.0, "highest_filled_level_eV": -7.61, "dipole_D": 1.49, "starts_tried": 5}, {"distance_Å": 0.7, "screening": 0.0244, "electrons": "10 σ, 4 π", "spin": 0, "S²": 0.0, "highest_filled_level_eV": -8.07, "dipole_D": 1.36, "starts_tried": 5}, {"distance_Å": 0.8, "screening": 0.00476, "electrons": "10 σ, 4 π", "spin": 0, "S²": 0.0, "highest_filled_level_eV": -8.47, "dipole_D": 1.15, "starts_tried": 5}, {"distance_Å": 0.9, "screening": -0.00726, "electrons": "10 σ, 4 π", "spin": 0, "S²": 0.0, "highest_filled_level_eV": -8.82, "dipole_D": 0.89, "starts_tried": 5}, {"distance_Å": 1.0, "screening": -0.0141, "electrons": "10 σ, 4 π", "spin": 0, "S²": 0.0, "highest_filled_level_eV": -9.13, "dipole_D": 0.59, "starts_tried": 5}]}, "convergence_with_the_basis": [{"distance_Å": 0.125, "r²SCAN_eV": {"double_zeta": 2715.1, "triple_zeta": 2712.6, "quadruple_zeta": 2712.4}, "triple_over_quadruple_in_%": 0.0}, {"distance_Å": 0.4, "r²SCAN_eV": {"double_zeta": 272.5, "triple_zeta": 268.7, "quadruple_zeta": 268.6}, "triple_over_quadruple_in_%": 0.1}, {"distance_Å": 0.7, "r²SCAN_eV": {"double_zeta": 24.97, "triple_zeta": 24.06, "quadruple_zeta": 23.99}, "triple_over_quadruple_in_%": 0.3}, {"distance_Å": 0.8, "r²SCAN_eV": {"double_zeta": 4.736, "triple_zeta": 4.114, "quadruple_zeta": 4.071}, "triple_over_quadruple_in_%": 1.0}], "against_VASP": {"about": "How close VASP's PAW files can come. These are other runs than those above: r²SCAN without spin and with Fermi smearing of 0.3 eV, for the pair and its atoms, so that both codes treat spin and occupations alike. The values are free energies. VASP had its PBE-made files, a cubic box of 11 Å and the stated cutoff. Its error is against PySCF with all electrons, and includes those of its frozen cores, its overlapping spheres, its cutoff and its box, and that of PySCF's basis. The box's reached 3.5% in tests with Cs, at 3 eV. VASP's error is given as a percentage only where the all-electron repulsion is over 3 eV. A null is a run that didn't converge or finish, as VASP's may not where its spheres overlap far.", "values": [{"distance_Å": 0.45, "all_electrons_eV": 191.3, "VASP_eV": {"C and O at 400 eV": 202.9, "C_h_GW and O_h_GW at 900 eV": 176.6}, "error_in_%": {"C and O at 400 eV": 6.1, "C_h_GW and O_h_GW at 900 eV": -7.7}}, {"distance_Å": 0.5, "all_electrons_eV": 134.1, "VASP_eV": {"C and O at 400 eV": 143.5, "C_h_GW and O_h_GW at 900 eV": 124.3}, "error_in_%": {"C and O at 400 eV": 7.1, "C_h_GW and O_h_GW at 900 eV": -7.3}}, {"distance_Å": 0.6, "all_electrons_eV": 60.24, "VASP_eV": {"C and O at 400 eV": 66.42, "C_h_GW and O_h_GW at 900 eV": 57.32}, "error_in_%": {"C and O at 400 eV": 10.2, "C_h_GW and O_h_GW at 900 eV": -4.9}}, {"distance_Å": 0.7, "all_electrons_eV": 21.25, "VASP_eV": {"C and O at 400 eV": 24.62, "C_h_GW and O_h_GW at 900 eV": 20.67}, "error_in_%": {"C and O at 400 eV": 15.9, "C_h_GW and O_h_GW at 900 eV": -2.7}}, {"distance_Å": 0.8, "all_electrons_eV": 1.304, "VASP_eV": {"C and O at 400 eV": 2.94, "C_h_GW and O_h_GW at 900 eV": 1.192}}, {"distance_Å": 0.9, "all_electrons_eV": -8.384, "VASP_eV": {"C and O at 400 eV": -7.601, "C_h_GW and O_h_GW at 900 eV": -8.427}}, {"distance_Å": 1.0, "all_electrons_eV": -12.58, "VASP_eV": {"C and O at 400 eV": -12.18, "C_h_GW and O_h_GW at 900 eV": -12.6}}, {"distance_Å": 1.1, "all_electrons_eV": -13.85, "VASP_eV": {"C and O at 400 eV": -13.65, "C_h_GW and O_h_GW at 900 eV": -13.86}}, {"distance_Å": 1.2, "all_electrons_eV": -13.61, "VASP_eV": {"C and O at 400 eV": -13.51, "C_h_GW and O_h_GW at 900 eV": -13.62}}, {"distance_Å": 1.3, "all_electrons_eV": -12.65, "VASP_eV": {"C and O at 400 eV": -12.6, "C_h_GW and O_h_GW at 900 eV": -12.65}}, {"distance_Å": 1.4, "all_electrons_eV": -11.38, "VASP_eV": {"C and O at 400 eV": -11.35, "C_h_GW and O_h_GW at 900 eV": -11.38}}, {"distance_Å": 1.5, "all_electrons_eV": -10.04, "VASP_eV": {"C and O at 400 eV": -10.02, "C_h_GW and O_h_GW at 900 eV": -10.03}}, {"distance_Å": 1.6, "all_electrons_eV": -8.721, "VASP_eV": {"C and O at 400 eV": -8.711, "C_h_GW and O_h_GW at 900 eV": -8.716}}]}, "run_times": ["a free atom's levels in PySCF, in r²SCAN and then Hartree–Fock, to choose its frozen core, 2 runs (1 atoms): 2 s each on 16 vCPUs (AMD EPYC).", "all-electron runs of a free atom in PySCF: a search of its configurations in r²SCAN, and then LDA, PBE0, ωB97M-V, Hartree–Fock, MP2 and CCSD(T), 2 runs (1 atoms): 5 to 6 s each on 16 vCPUs (AMD EPYC).", "all-electron runs of the pair at each distance in PySCF: a search of its configurations in r²SCAN, and then LDA, PBE0, ωB97M-V, Hartree–Fock, MP2 and CCSD(T) (2 atoms): 242 s on 16 vCPUs (AMD EPYC).", "a search of the pair's configurations, in all-electron Hartree–Fock in PySCF (2 atoms): 8 s on 16 vCPUs (AMD EPYC).", "all-electron r²SCAN single points without spin in PySCF, of the pair and its atoms (2 atoms): 17 s on 16 vCPUs (AMD EPYC)."]}